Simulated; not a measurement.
{"formula": "Sr6Ag3N", "space_group": "P2_1/c", "property": "relaxed structure and formation energy", "method": {"name": "r²SCAN", "program": "dft", "known_error": "On alloys and other crystals with few anions or none in our tests, it missed measured formation enthalpies by 0.05 eV per atom and volumes by 1.5% on average. Its competing phases and elements may have used any of our builds. Put on one zero, their energies agreed within 0.13 meV per atom in nine of ten, but about one magnetic run in fifty ended in another state."}, "notes": ["A learned potential took the relaxation's first steps, and DFT finished it. No distortion of lower symmetry was looked for, except any that an order of spins or orbitals brings, so the crystal may be unstable against one.", "The hull is built from a list of measured and predicted phases of these elements, in the same method. Most of those were relaxed by a learned potential and then loosely by DFT, which in a few left the potential's cell as it was.", "In our tests the cohesive energies of 22 transition metals missed by 0.4 eV per atom on average, and a compound carries its elements' errors in proportion.", "The states at the Fermi level are averaged over about 0.1 eV.", "A label such as Sr1 counts that element's sites, in the structure's order.", "The formation energy is relative to fcc Sr (ferromagnetic in r²SCAN, unlike the real metal; the moments lower that metal by about 8 meV per Sr atom), fcc Ag and N₂ molecules.", "Our list of phases has no other structure of this formula, so none was compared."], "structure": {"cell": {"a": 7.442, "b": 8.181, "c": 12.878, "beta": 122.85}, "sites": [["Sr", "4e", 0.1533, 0.1641, 0.4463], ["Sr", "4e", 0.2887, 0.7139, 0.441], ["Sr", "4e", 0.3976, 0.0333, 0.2731], ["Ag", "2a", 0, 0, 0], ["Ag", "4e", 0.2021, 0.0981, 0.7452], ["N", "2d", 0.5, 0, 0.5]], "relaxed_in": "r²SCAN", "before_relaxation": {"source": "a calculated one from the Alexandria database", "space_group": "P2_1/c", "cell": {"a": 7.479, "b": 8.269, "c": 12.89, "beta": 122.58}, "sites": [["Sr", "4e", 0.1522, 0.1628, 0.4469], ["Sr", "4e", 0.2904, 0.7137, 0.4406], ["Sr", "4e", 0.3997, 0.0337, 0.2731], ["Ag", "2a", 0, 0, 0], ["Ag", "4e", 0.1989, 0.1004, 0.7443], ["N", "2d", 0.5, 0, 0.5]]}}, "values": {"formation_energy_eV_per_atom": -0.313, "energy_above_hull_meV_per_atom": 67, "cohesive_energy_eV_per_atom": 2.73, "band_gap_eV": 0.0, "states_at_fermi_level_per_eV_per_atom": 0.47, "unenhanced_sommerfeld_coefficient_mJ_per_K2_per_mol_of_atoms": 1.1, "density_g_per_cm3": 4.35, "volume_Å3_per_atom": 32.94, "magnetic_order": "none", "dimensions_of_bonding": 3, "is_polar": false, "nearest_neighbours_Å": {"Sr–N": 2.6, "Sr–Ag": 3.15}, "neighbours": {"Sr1": "1 N at 2.65 Å, 4 Ag at 3.19 to 3.70 Å and 3 Sr (1 at 3.71 and 2 at 3.72 Å)", "Sr2": "1 N at 2.69 Å, 4 Ag at 3.17 to 3.87 Å and 4 Sr at 3.72 to 3.83 Å", "Sr3": "1 N at 2.60 Å and 3 Ag (1 at 3.15, 1 at 3.28 and 1 at 3.29 Å)", "Ag1": "6 Sr (2 at 3.15, 2 at 3.17 and 2 at 3.19 Å) [octahedron, angles 86 to 94°]", "Ag2": "8 Sr at 3.26 to 3.87 Å", "N": "6 Sr (2 at 2.60, 2 at 2.65 and 2 at 2.69 Å) [NSr₆ octahedron]"}, "lowest_mixture_of_other_formulas": [{"formula": "Sr3Ag2", "space_group": "R-3", "share_of_atoms": 0.5, "formation_energy_eV_per_atom": -0.236, "structure_is_from": "the Materials Project"}, {"formula": "Sr2N", "space_group": "R-3m", "share_of_atoms": 0.3, "formation_energy_eV_per_atom": -0.683, "structure_is_from": "the Materials Project"}, {"formula": "SrAg", "space_group": "Pnma", "share_of_atoms": 0.2, "formation_energy_eV_per_atom": -0.289, "structure_is_from": "the Materials Project"}], "energy_above_that_mixture_meV_per_atom": 67}, "notes_on_the_results": {"notes": ["No lower state came from starting with parallel spins. The relaxation ended with a net 0.50 μB in its cell of 20 atoms, which counts as only a trace, so the final run had no spin."]}, "run_times": {"relaxation_and_ground_state": ["The learned potential PET-MAD, first guess at the structure, which DFT may not use (20 atoms): 12 s on 4 vCPUs (Intel Xeon).", "r²SCAN single point (20 atoms, 18 k-points, spin-polarised): 2.1 min on 4 vCPUs (Intel Xeon).", "r²SCAN single point, 4 runs (20 atoms): from 13 s (60 k-points, light settings) to 53 s (60 k-points, spin-polarised, light settings) on 16 vCPUs (Intel Xeon), summing to 2.3 min.", "r²SCAN relaxation (20 atoms, 60 k-points, spin-polarised, 5 steps): 2.3 min on 16 vCPUs (Intel Xeon).", "r²SCAN single point with band energies (20 atoms, 72 k-points, bands at 136 k-points): 63 s on 16 vCPUs (Intel Xeon).", "Together these used 1.7 vCPU-hours."]}}